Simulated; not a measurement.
{"formula": "Ti6CuGa", "space_group": "P4/mmm", "property": "a calculation that gave no result", "of": {"calculation": "magnetocrystalline anisotropy", "settings": {"functional": "r2SCAN", "self-consistent": false}}, "method": {"name": "magnetocrystalline anisotropy, for the crystal as relaxed in r²SCAN", "program": "dft"}, "notes": ["The remaining notes are on the crystal's structure and ground state.", "r²SCAN can give a metal moments that are too large, or that the real one lacks, and can choose the wrong order."], "caution": "The crystal's structure or ground state is in some doubt; see the notes after the results.", "structure": {"cell": {"a": 3.992, "c": 7.977}, "sites": [["Ti", "1a", 0, 0, 0], ["Ti", "1b", 0, 0, 0.5], ["Ti", "4i", 0, 0.5, 0.2471], ["Cu", "1c", 0.5, 0.5, 0], ["Ga", "1d", 0.5, 0.5, 0.5]], "relaxed_in": "r²SCAN", "starting_structure": "a calculated one from the Alexandria database"}, "ground_state": {"method": "r²SCAN", "program": "dft", "energy_above_hull_meV_per_atom": 53, "magnetic_order": "antiferromagnetic"}, "notes_on_the_results": {"notes": ["The anisotropy is not settled, since the spins' response to spin–orbit coupling could not be solved.", "The remaining notes are on the crystal's structure and ground state.", "In its magnetic order, a distortion strains the crystal by up to 0.4%, which is averaged out in the structure that is given."]}, "run_times": {"this_calculation": ["r²SCAN single point with force-theorem magnetic anisotropy, stopped by an error (16 atoms, 225 k-points, spin-polarised): 68 s on 16 vCPUs (AMD EPYC)."]}}